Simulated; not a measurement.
{"formula": "BiPdSbO6", "space_group": "P-31c", "property": "Bader charges", "method": {"name": "r²SCAN, with Bader's analysis of the density", "program": "our DFT code", "known_error": "In our tests on over 100 crystals, our DFT code's and VASP's mean charges of an element differed by 0.01 e in the median, and by about 0.3 e at most, in perchlorates, where our DFT code's match a calculation with all the electrons."}, "notes": ["A Bader charge is not an oxidation state: in a salt it's usually smaller, and in an alloy it also counts how the atoms share the space.", "Our own script averages the atoms' charges, and gives any maximum of the density on a bond between two like atoms of a non-metal or metalloid to those atoms.", "The values leave out spin–orbit coupling.", "The remaining notes are on the crystal's structure and ground state.", "In our tests on compounds of Rh, Ir, Pd, Pt or Au with oxygen or a halogen, the gap in r²SCAN was typically 30 to 50% narrower than HSE06's, which may itself be too wide."], "values": {"mean_charges_e": {"Bi": 2.13, "Pd": 1.52, "Sb": 3.02, "O": -1.11}, "mean_basin_volumes_Å3": {"Bi": 17.7, "Pd": 10.9, "Sb": 9.1, "O": 13.5}}, "structure": {"cell": {"a": 5.239, "c": 9.979}, "sites": [["Bi", "2b", 0, 0, 0], ["Pd", "2c", "1/3", "2/3", 0.25], ["Sb", "2d", "2/3", "1/3", 0.25], ["O", "12i", 0.0008, 0.3648, 0.6404]], "relaxed_in": "r²SCAN", "starting_structure": "a calculated one from the Alexandria database"}, "ground_state": {"method": "r²SCAN", "program": "our DFT code", "energy_above_hull_meV_per_atom": 0, "magnetic_order": "none"}, "run_times": {"this_property": ["Our DFT code, r²SCAN single point with Bader charges (18 atoms, 196 k-points): 22 s on 4 vCPUs (AMD EPYC)."]}}